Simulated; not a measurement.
{"formula": "Mn5B3", "space_group": "I4/mcm", "property": "relaxed structure and formation energy", "method": {"name": "r²SCAN", "program": "dft", "known_error": "On magnetic metals in our tests, it missed measured formation enthalpies by 0.08 eV per atom and volumes by 2% on average. Its competing phases and elements may have used one too. Put on one zero, their energies agreed within 0.13 meV per atom in nine of ten, but about one magnetic run in fifty ended in another state."}, "notes": ["A learned potential took the relaxation's first steps, and DFT finished it. No distortion of lower symmetry was looked for, except any that an order of spins or orbitals brings, so the crystal may be unstable against one.", "The hull is built from a list of measured and predicted phases of these elements, in the same method. Most of those were relaxed by a learned potential and then loosely by DFT, which in a few left the potential's cell as it was.", "In our tests the cohesive energies of 22 transition metals missed by 0.4 eV per atom on average, and a compound carries its elements' errors in proportion.", "The states at the Fermi level are averaged over about 0.1 eV.", "A label such as Mn1 counts that element's sites, in the structure's order.", "The formation energy is relative to antiferromagnetic δ-Mn (lower in r²SCAN than its usual form) and α-rhombohedral B.", "Our list of phases has no other structure of this formula, so none was compared.", "r²SCAN can give a metal moments that are too large, or that the real one lacks, and can choose the wrong order."], "values": {"formation_energy_eV_per_atom": -0.309, "energy_above_hull_meV_per_atom": 42, "cohesive_energy_eV_per_atom": 4.65, "band_gap_eV": 0.0, "states_at_fermi_level_per_eV_per_atom": 0.39, "unenhanced_sommerfeld_coefficient_mJ_per_K2_per_mol_of_atoms": 0.92, "density_g_per_cm3": 7.0, "volume_Å3_per_atom": 9.11, "magnetic_order": "ferromagnetic", "kind_of_order_is_decided_in_this_method": true, "net_moment_μB_per_formula_unit": 8.61, "dimensions_of_bonding": 3, "is_polar": false, "nearest_neighbours_Å": {"B–B": 1.8, "Mn–B": 2.15}, "neighbours": {"Mn1": "6 B (4 at 2.15 and 2 at 2.53 Å) and 8 Mn at 2.47 Å [MnB₆ octahedron, uneven bonds]", "Mn2": "5 B (2 at 2.15, 1 at 2.16 and 2 at 2.26 Å) and 11 Mn at 2.44 to 2.92 Å", "B1": "10 Mn (8 at 2.26 and 2 at 2.53 Å)", "B2": "1 B at 1.80 Å and 8 Mn (6 at 2.15 and 2 at 2.16 Å)"}, "lowest_mixture_of_other_formulas": [{"formula": "MnB", "space_group": "Pnma", "share_of_atoms": 0.75, "formation_energy_eV_per_atom": -0.468, "structure_is_from": "the Materials Project"}, {"formula": "Mn", "share_of_atoms": 0.25}], "energy_above_that_mixture_meV_per_atom": 42}, "structure": {"cell": {"a": 5.372, "c": 10.103}, "sites": [["Mn", "4c", 0, 0, 0], ["Mn", "16l", 0.1716, 0.6716, 0.1445], ["B", "4a", 0, 0, 0.25], ["B", "8h", 0.3813, 0.8813, 0]], "relaxed_in": "r²SCAN", "before_relaxation": {"source": "a calculated one, made by putting other elements into a structure from the Materials Project or the Crystallography Open Database and relaxing it with the learned potential PET-OMat", "space_group": "I4/mcm", "cell": {"a": 5.358, "c": 9.921}, "sites": [["Mn", "4c", 0, 0, 0], ["Mn", "16l", 0.1693, 0.6693, 0.1461], ["B", "4a", 0, 0, 0.25], ["B", "8h", 0.3793, 0.8793, 0]]}}, "notes_on_the_results": {"notes": ["The relaxed crystal is itself among the listed phases, one built by analogy."]}, "run_times": {"relaxation_and_ground_state": ["The learned potential PET-OMat, first guess at the structure, which DFT may not use (16 atoms): 9 s on 4 vCPUs (Intel Xeon).", "r²SCAN single point, 6 runs (16 atoms): from 9 s (288 k-points, light settings) to 22 s (288 k-points, spin-polarised, light settings) on 4 vCPUs (AMD EPYC), summing to 1.7 min.", "r²SCAN single point, 19 runs (spin-polarised): from 8 s (16 atoms, 600 k-points) to 31 s (32 atoms, 300 k-points) on 16 vCPUs (AMD EPYC), summing to 5.5 min.", "r²SCAN relaxation, 6 runs (spin-polarised): from 16 s (16 atoms, 245 k-points, 8 steps) to 96 s (64 atoms, 64 k-points, 9 steps) on 16 vCPUs (AMD EPYC), summing to 3.6 min.", "r²SCAN single point, 2 runs (spin-polarised, light settings): 82 s (16 atoms, 288 k-points) and 2.4 min (32 atoms, 144 k-points) on 16 vCPUs (AMD EPYC).", "r²SCAN single point (16 atoms, 245 k-points, spin-polarised, light settings): 3.9 min on 4 vCPUs (AMD EPYC).", "r²SCAN single point with band energies (16 atoms, 600 k-points, bands at 153 k-points, spin-polarised): 13 s on 16 vCPUs (AMD EPYC).", "Together these used 3.9 vCPU-hours."]}}